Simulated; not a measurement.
{"formula": "Hf4PN3", "space_group": "P6_3/mmc", "property": "electric field gradients and quadrupole couplings", "method": {"name": "r²SCAN", "program": "dft", "known_error": "In our tests on 74 crystals, 83 quadrupole couplings of various elements lay typically 10% from the measured ones, and within 25% four times in five, though small ones can be far off."}, "notes": ["The gradients are for atoms at rest. Vzz is the tensor's principal value of largest size. A coupling is the size of eQVzz/h, for the isotope's tabulated quadrupole moment Q (Stone, IAEA, INDC(NDS)-0833, 2021). A site's number counts its element's sites in the structure's order.", "Spin–orbit coupling is left out, which can move the gradients at and beside Hf. In our tests it moved some heavy elements' by next to nothing, and Bi's in Bi₂Se₃ by over half."], "caution": "Some of these results are doubtful; see the notes after them.", "structure": {"cell": {"a": 3.275, "c": 22.41}, "sites": [["Hf", "4e", 0, 0, 0.1711], ["Hf", "4f", "1/3", "2/3", 0.0599], ["P", "2c", "1/3", "2/3", 0.25], ["N", "2a", 0, 0, 0], ["N", "4f", "1/3", "2/3", 0.6127]], "relaxed_in": "r²SCAN", "starting_structure": "a calculated one from the Open Quantum Materials Database"}, "values": {"sites": {"Hf1": {"Vzz_1e21_V_per_m2": -2.44, "asymmetry": 0.0, "isotope": "177Hf", "quadrupole_coupling_size_MHz": 199, "highest_NQR_line_MHz": 42.5}, "Hf2": {"Vzz_1e21_V_per_m2": 3.03, "asymmetry": 0.0, "isotope": "177Hf", "quadrupole_coupling_size_MHz": 247, "highest_NQR_line_MHz": 52.8}, "P": {"Vzz_1e21_V_per_m2": 1.23, "asymmetry": 0.0}, "N1": {"Vzz_1e21_V_per_m2": -0.87, "asymmetry": 0.0, "Vzz_axis": "along c", "isotope": "14N", "quadrupole_coupling_size_MHz": 0.429, "highest_NQR_line_MHz": 0.322}, "N2": {"Vzz_1e21_V_per_m2": -0.04}}}, "ground_state": {"method": "r²SCAN", "program": "dft", "energy_above_hull_meV_per_atom": 98, "magnetic_order": "none"}, "notes_on_the_results": {"notes": ["At N2, a coarser mesh of k-points changes the gradient by 30%.", "By Löwdin's projections, N1's p orbital along the axis of Vzz holds 1.45 electrons, and the two across it 1.42 each on average; N2's p orbital along the axis of Vzz holds 1.41 electrons, and the two across it 1.40 each on average. These counts move charge from anions to cations, so they compare only between sites with like neighbours, and to about 0.03 electron. In our tests an imbalance of under 0.2 electron followed the gradient poorly.", "At Hf1, Hf2 and P, a coarser mesh of k-points may change the gradient by up to a quarter, or by 0.04 × 10²¹ V/m² where it is small.", "At N2 the asymmetry comes out as 0.00, with Vzz along c, and 14N's coupling and highest NQR line as 0.019 and 0.014 MHz. Only Vzz is given as a value, and it shows only that the gradient is near zero, since in a metal so small a one may be mostly the k-mesh's noise."]}, "run_times": {"this_property": ["r²SCAN single point with electric field gradients (16 atoms, 1,083 k-points): 20 s on 16 vCPUs (Intel Xeon).", "r²SCAN single point with electric field gradients (16 atoms, 675 k-points): 62 s on 4 vCPUs (Intel Xeon).", "r²SCAN single point (16 atoms, 675 k-points): 71 s on 4 vCPUs (Intel Xeon).", "Together these used 14 vCPU-minutes."]}}